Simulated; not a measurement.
{"formula": "BaCu3InS4", "space_group": "Ama2", "property": "phonon spectrum", "method": {"name": "harmonic phonons by finite displacements in r²SCAN", "program": "Our DFT code for the forces and phonopy 4.13 for the interpolation, with our own scripts for the force constants and sums", "known_error": "In our tests of r²SCAN, 11 of 136 crystals with a measured structure had an imaginary mode, and in 7 crystals whose lowest mode was at 20i to 73i cm⁻¹, VASP's lay within 9 cm⁻¹ of it."}, "notes": ["The LO–TO splitting is from Born charges and ε∞ found by perturbation theory in our DFT code with r²SCAN.", "The optical frequencies at Γ are without the shift of the longitudinal modes.", "The zone's boundary is listed only where a wave doubles the cell.", "A negative frequency is an imaginary one.", "Wavevectors q are in the reciprocal axes of the conventional cell. After ≡ comes the shortest equivalent one.", "The remaining notes are on the crystal's structure and ground state.", "r²SCAN puts Cu's and Ag's filled d levels too high, so such a compound's gap is typically 0.6 to 1.1 eV too narrow, and can close."], "caution": "Some of these results are doubtful; see the notes after them.", "structure": {"cell": {"a": 10.557, "b": 10.763, "c": 6.684}, "sites": [["Ba", "4a", 0, 0, 0], ["Cu", "4b", 0.25, 0.1126, 0.2976], ["Cu", "8c", 0.1234, 0.2136, 0.5879], ["In", "4b", 0.25, 0.3653, 0.0888], ["S", "4b", 0.25, 0.0754, 0.7508], ["S", "4b", 0.25, 0.4056, 0.7296], ["S", "8c", 0.0738, 0.248, 0.2547]], "relaxed_in": "r²SCAN", "starting_structure": "a calculated one from the Open Quantum Materials Database"}, "values": {"has_imaginary_modes": null, "highest_frequency_cm-1": 344, "optical_frequencies_at_gamma_cm-1": [14, 21, 44, 52, 64, 66, 69, 70, 70, 78, 84, 85, 85, 85, 94, 97, 98, 100, 104, 109, 114, 116, 116, 124, 130, 136, 143, 176, 177, 201, 202, 204, 210, 228, 236, 238, 240, 259, 259, 261, 263, 274, 293, 295, 300, 300, 304, 319, 326, 329, 337], "highest_longitudinal_frequency_at_gamma_cm-1": 344, "frequencies_at_zone_boundary_cm-1": {"q = (1/2, 0, 0)": [9, 9, 38, 38, 43, 43, 52, 52, 64, 64, 73, 73, 75, 75, 86, 86, 91, 91, 96, 96, 100, 100, 105, 105, 116, 116, 134, 134, 139, 139, 185, 185, 203, 203, 209, 209, 235, 235, 241, 241, 259, 259, 262, 262, 288, 288, 300, 300, 303, 303, 324, 324, 333, 333], "q = (0, 1/2, 1/2)": [19, 28, 44, 51, 53, 55, 58, 62, 66, 70, 70, 72, 78, 79, 81, 86, 91, 92, 96, 98, 103, 103, 109, 110, 117, 124, 126, 130, 136, 140, 171, 178, 192, 208, 210, 214, 234, 235, 246, 253, 261, 262, 265, 267, 273, 278, 296, 297, 303, 310, 322, 327, 331, 333], "q = (1/2, 1/2, 1/2)": [24, 25, 46, 53, 54, 55, 57, 63, 64, 69, 72, 73, 76, 78, 80, 89, 90, 93, 94, 96, 103, 106, 111, 111, 118, 118, 127, 135, 136, 138, 174, 177, 197, 209, 209, 212, 236, 240, 242, 252, 259, 263, 264, 267, 271, 274, 294, 298, 309, 311, 325, 328, 329, 330], "q = (0, 0, 1) ≡ (0, 1, 0)": [25, 27, 43, 53, 58, 62, 62, 62, 68, 73, 75, 78, 79, 79, 80, 82, 88, 93, 97, 100, 100, 102, 107, 113, 118, 119, 129, 129, 135, 145, 166, 175, 198, 201, 208, 229, 231, 244, 246, 252, 254, 256, 261, 265, 272, 293, 296, 298, 298, 307, 318, 328, 333, 335], "q = (1/2, 0, 1) ≡ (1/2, 1, 0)": [30, 30, 47, 47, 55, 55, 64, 64, 70, 70, 73, 73, 76, 76, 84, 84, 95, 95, 100, 100, 103, 103, 111, 111, 115, 115, 130, 130, 139, 139, 172, 172, 201, 201, 216, 216, 240, 240, 249, 249, 255, 255, 261, 261, 280, 280, 297, 297, 306, 306, 326, 326, 332, 332]}, "dispersion_cm-1": {"(ζ, 0, 0)": {"ζ = 0": [0, 0, 0, 15, 21, 44, 52, 64, 66, 69, 70, 71, 78, 85, 85, 85, 86, 94, 97, 98, 100, 104, 109, 116, 116, 116, 124, 132, 136, 143, 176, 192, 201, 204, 208, 210, 228, 236, 238, 251, 259, 259, 261, 263, 284, 293, 300, 301, 302, 304, 319, 326, 329, 337], "ζ = 1/6*": [-3, 10, 17, 23, 26, 45, 51, 60, 62, 70, 71, 72, 79, 81, 85, 86, 89, 94, 97, 98, 99, 103, 107, 113, 114, 118, 127, 133, 136, 143, 177, 191, 201, 204, 208, 209, 229, 236, 238, 249, 259, 259, 261, 263, 284, 292, 300, 301, 302, 304, 320, 327, 329, 337], "ζ = 1/4*": [-2, 11, 21, 30, 34, 46, 50, 56, 60, 70, 71, 73, 79, 80, 84, 86, 90, 94, 96, 97, 99, 102, 106, 111, 114, 118, 129, 134, 136, 142, 179, 190, 202, 204, 209, 209, 230, 236, 238, 248, 259, 259, 261, 263, 285, 291, 300, 301, 302, 304, 321, 327, 329, 336], "ζ = 1/2": [9, 9, 38, 38, 43, 43, 52, 52, 64, 64, 73, 73, 75, 75, 86, 86, 91, 91, 96, 96, 100, 100, 105, 105, 116, 116, 134, 134, 139, 139, 185, 185, 203, 203, 209, 209, 235, 235, 241, 241, 259, 259, 262, 262, 288, 288, 300, 300, 303, 303, 324, 324, 333, 333]}, "(0, ζ, 0)": {"ζ = 0": [0, 0, 0, 14, 21, 44, 52, 64, 66, 70, 70, 70, 80, 84, 85, 85, 85, 94, 97, 98, 100, 107, 110, 114, 116, 116, 124, 130, 136, 146, 176, 177, 201, 202, 204, 228, 231, 236, 240, 247, 259, 259, 263, 268, 274, 295, 295, 300, 301, 304, 319, 327, 337, 337], "ζ = 1/6*": [-3, 12, 15, 23, 27, 46, 53, 63, 65, 69, 70, 71, 80, 83, 85, 85, 86, 94, 96, 97, 99, 108, 110, 114, 117, 118, 125, 130, 136, 146, 175, 178, 199, 204, 205, 228, 231, 237, 241, 247, 259, 259, 263, 268, 274, 295, 295, 300, 300, 305, 318, 327, 336, 338], "ζ = 1/2*": [14, 23, 32, 47, 48, 59, 61, 62, 62, 69, 73, 74, 79, 81, 84, 85, 88, 90, 91, 97, 98, 108, 110, 112, 118, 124, 127, 130, 132, 143, 171, 176, 196, 204, 206, 228, 229, 241, 245, 246, 259, 260, 262, 266, 273, 294, 295, 299, 299, 306, 318, 328, 333, 338], "ζ = 1": [25, 27, 43, 53, 58, 62, 62, 62, 68, 73, 75, 78, 79, 79, 80, 82, 88, 93, 97, 100, 100, 102, 107, 113, 118, 119, 129, 129, 135, 145, 166, 175, 198, 201, 208, 229, 231, 244, 246, 252, 254, 256, 261, 265, 272, 293, 296, 298, 298, 307, 318, 328, 333, 335]}, "(0, 0, ζ)": {"ζ = 0": [0, 0, 0, 14, 21, 46, 52, 64, 66, 69, 70, 70, 78, 84, 85, 85, 87, 96, 97, 98, 104, 104, 109, 114, 116, 118, 124, 130, 139, 143, 176, 177, 201, 202, 207, 210, 228, 238, 240, 246, 259, 261, 263, 269, 274, 293, 295, 300, 301, 307, 324, 326, 329, 344], "ζ = 1/2*": [20, 29, 41, 46, 51, 51, 55, 61, 66, 67, 70, 78, 78, 81, 85, 87, 90, 91, 92, 99, 101, 103, 109, 113, 113, 125, 127, 131, 139, 139, 169, 178, 201, 202, 211, 214, 235, 241, 244, 245, 262, 263, 263, 266, 274, 278, 296, 297, 304, 310, 322, 327, 332, 333], "ζ = 1": [25, 27, 43, 53, 58, 62, 62, 62, 68, 73, 75, 78, 79, 79, 80, 82, 88, 93, 97, 100, 100, 102, 107, 113, 118, 119, 129, 129, 135, 145, 166, 175, 198, 201, 208, 229, 231, 244, 246, 252, 254, 256, 261, 265, 272, 293, 296, 298, 298, 307, 318, 328, 333, 335]}}, "density_of_states": {"bin_width_cm-1": 20, "percent_of_modes": [1, 4, 8, 12, 13, 10, 7, 1, 3, 2, 6, 4, 7, 7, 5, 4, 7, 0], "percent_imaginary": "<0.1"}, "mean_frequency_cm-1": null, "zero_point_energy_meV_per_atom": null, "vibrational_entropy_J_per_K_mol_atoms": null, "isochoric_heat_capacity_J_per_K_mol_atoms": null}, "ground_state": {"method": "r²SCAN", "program": "our DFT code", "energy_above_hull_meV_per_atom": 12, "magnetic_order": "none"}, "notes_on_the_results": {"notes": ["The force constants are from frozen waves at 6 distinct wavevectors, on a superlattice that is at least 12 Å across. One more wave was calculated, where the interpolation was imaginary.", "It isn't settled whether any mode is imaginary. The lowest calculated mode is 4i cm⁻¹ at q = (1/5, 0, 0). That mode's stiffness is within the calculation's noise of zero. It has 54% of its kinetic energy on Cu, 17% on Ba, 15% on S and 14% on In, and moves the atoms mostly along b. Cu moves furthest.", "The sums over the modes don't count as values, since they need every mode to be real, which is in doubt. With every imaginary mode taken as a real one of the same size, the sums over the zone give a mean frequency of 163 cm⁻¹, a zero-point energy of 30.3 meV per atom, and at 298 K an entropy of 37.2 and a heat capacity of 23.3 J/(K·mol of atoms). The lowest gap in the spectrum runs from 146 to 166 cm⁻¹.", "The dispersion's lines are in the reciprocal axes of the conventional cell, and run from Γ up to the wave that doubles the primitive cell. A point with * is interpolated, which is least sure for the lowest branches, and can make a real mode imaginary. At ζ = 0 the longitudinal modes have their shift for that direction. Here the interpolation may well make the lowest modes too soft."]}, "run_times": {"this_property": ["Our DFT code, r²SCAN single point, 2 runs (18 atoms): 54 s (64 k-points) and 78 s (5×5×5 k-mesh) on 4 vCPUs (AMD EPYC).", "Our DFT code, r²SCAN single point, 151 runs: from 16 s (18 atoms, 64 k-points) to 4.7 min (90 atoms, 25 k-points) on 16 vCPUs (AMD EPYC), summing to 2.1 h.", "Our DFT code, r²SCAN DFPT permittivity and Born charges with their ground state (18 atoms, 75 k-points, further k-points of its own for the field's response): 2.3 min on 16 vCPUs (AMD EPYC).", "phonopy, phonon spectrum and thermal properties from given force constants (18 atoms): 7 s on 4 vCPUs (Intel Xeon).", "phonopy, phonon density of states from given force constants (18 atoms): 2 s on 4 vCPUs (Intel Xeon).", "phonopy, phonon dispersion from given force constants (18 atoms): 1 s on 4 vCPUs (Intel Xeon).", "Together these used 35 vCPU-hours."]}}